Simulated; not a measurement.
{"formula": "TlVF2", "space_group": "R-3m", "property": "magnetic ordering temperature, exchange couplings and magnons", "method": {"name": "r²SCAN linear response, with a classical Monte Carlo", "program": "The DFT code and UppASD 6.0.2"}, "notes": ["These values belong to the calculated collinear order, which may well not be the real one, and another order would have others.", "The spins are turned slightly, with all the electrons free to relax, and the energy is mapped on E = −Σ J e·e over pairs of unit vectors, so a positive J favours parallel spins.", "The response leaves out the U with which the crystal was relaxed.", "The model leaves out anisotropy, which can hold a collinear order against a small gain.", "The Curie–Weiss temperature is much rougher than an ordering temperature, and can have the wrong sign where couplings compete.", "A coupling's neighbours are the number of such pairs that an atom of its first site has, on average.", "The values leave out spin–orbit coupling.", "The remaining notes are on the crystal's structure and ground state.", "r²SCAN+U+rVV10 can choose the wrong magnetic order, or give one to a crystal that really has none."], "caution": "Some of these results are doubtful; see the notes after them.", "values": {"neel_temperature_K": null, "mean_field_temperature_K": null, "curie_weiss_temperature_K": -39, "model_keeps_the_order": false, "magnon_bandwidth_meV": null, "mean_spins_with_what_they_induce_μB": {"V": 2.98}, "chief_couplings": [{"pair": "V–V", "distance_Å": 3.26, "neighbours": 4, "spins": "opposed", "J_meV": -2.39}, {"pair": "V–V", "distance_Å": 3.26, "neighbours": 2, "spins": "parallel", "J_meV": -0.36}, {"pair": "V–V", "distance_Å": 5.65, "neighbours": 6, "spins": "67% opposed", "J_meV": 0.02}, {"pair": "V–V", "distance_Å": 8.29, "neighbours": 6, "spins": "67% opposed", "J_meV": -0.01}]}, "structure": {"cell": {"a": 3.263, "c": 24.228}, "sites": [["Tl", "3a", 0, 0, 0], ["V", "3b", 0, 0, 0.5], ["F", "6c", 0, 0, 0.1282]], "relaxed_in": "r²SCAN+U+rVV10 (U = 1 eV on V)", "starting_structure": "a calculated one from the Alexandria database"}, "ground_state": {"method": "r²SCAN+U+rVV10", "program": "dft", "energy_above_hull_meV_per_atom": 195, "magnetic_order": "antiferromagnetic", "kind_of_order_is_decided_in_this_method": false}, "notes_on_the_results": {"notes": ["An oxide or a halide without a gap is often a false metal, whose couplings can be far from the real crystal's.", "In this calculation it is a metal.", "All of one atom's couplings add up to: V +8.90 meV. In such a sum each counts as positive where it favours this order. The model fades them out between 12 and 24 Å, and each sum is of the faded ones, though the chief couplings are given whole. Pairs that the crystal's symmetry relates have different couplings in this order, which no Heisenberg model on a rigid lattice would give. One cause may be that the order strains the cell, so that the pairs' lengths differ from those listed by up to 0.04 Å. The couplings are therefore averaged for all but the magnons, and then add up to: V +3.46 meV. In the model, parallel spins lie 6.8 meV per spin above this order, with the structure held.", "Cooled in UppASD, the model ends in a spiral or canted state, 0.90 meV per spin below this order. That gain is 34.3% of the cooled state's energy. In that state the V–V pairs at 3.26 Å that are parallel in this order have a mean cosine of −0.50, and the V–V pairs at 3.26 Å that are opposed in this order have a mean cosine of −0.50.", "In a classical Monte Carlo (UppASD) the cooled state orders at 6.5 K, against 20 K in mean field. Since that state isn't the collinear order that was calculated, neither of its temperatures is given as a value. Couplings from small turns may not hold so far from the calculated order, so they suggest only that turning some spins would lower it. In one direction its order has next to no stiffness, since its layers or chains are hardly coupled or since couplings cancel, and a lone layer or chain of such spins never quite orders. So the Monte Carlo's figure is only an estimate: the temperature at which the order spreads across the finite sample that was simulated, or across one of its layers. Whether and where the real crystal orders would depend on its anisotropy and on quantum fluctuations, which are left out.", "The response is on a k-mesh of 640 points, with a smearing of 0.1 eV.", "A metal's distant couplings converge slowly. In our test on 142 metals of up to 16 atoms, by the force theorem, a k-mesh 1.5 times as fine, with the couplings faded out by 36 Å, changed the mean-field temperature by a median 1%. It changed those stiffnesses and magnon speeds that we would give as values by a median 3%, and one in ten by over 14%, and it reversed the order's stability against small turns in 9 of the metals.", "The remaining notes are on the crystal's structure and ground state.", "The crystal's strongest bonds, judged by their lengths, formed layers before its relaxation, and now form a three-dimensional network.", "The magnetic order is undecided, since the lowest states are too close to rank with confidence.", "In its magnetic order, a distortion strains the crystal by up to 0.7% and shifts atoms by up to 0.01 Å, which is averaged out in the structure that is given.", "The crystal comes out as a metal with its U, which suits insulators: a U favours moments, and an order of charges or orbitals that would open a gap can be missed."]}, "run_times": {"this_property": ["r²SCAN single point (8 atoms, 96 k-points, spin-polarised, light settings): 28 s on 4 vCPUs (Intel Xeon).", "r²SCAN single point with exchange couplings (8 atoms, 640 k-points, spin-polarised): 7.2 min on 8 vCPUs (Intel Xeon).", "UppASD, classical Heisenberg Monte Carlo temperature scan with the model's ground state and spin waves (2 spins and 750 couplings per cell, supercells of some thousands of spins): 8.9 min on 2 vCPUs (AMD EPYC).", "Together these used 78 vCPU-minutes."]}}